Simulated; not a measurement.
{"material": "MgAl₂S₄ on ZrNCl", "family": "stacked monolayers of unlike semiconductors", "design": {"first": "ZrNCl", "second": "MgAl2S4"}, "what": "The band offsets of one monolayer on another. The barrier for an electron is the second sheet's conduction edge less the first's, and for a hole the first's valence edge less the second's. Where a sheet's two faces are of different elements, the one named last faces the other sheet. A polar sheet's free structure may be given either way up. No sheet's stability was tested. Structures are Cartesian, in Å.", "method": "Each free sheet is relaxed in r²SCAN+rVV10 within its structure type, after a rough relaxation in PBEsol. Its band edges against the vacuum are HSE06's, with r²SCAN's shift by spin–orbit coupling. A slightly strained common cell, relaxed in r²SCAN+rVV10, adds the dipole that joining makes. It stands for a twisted or incommensurate stack, on which the spacing and binding depend. The sheets' mixing of states and screening of each other are left out, as are excitons, and an alloy is one ordered cell. All is in VASP, without spin polarisation.", "check_against_measurements": {"summary": "No barrier for electrons was scored against a measurement in this family. Five between dichalcogenides of Mo, W or Pt were missed by 0.07 eV on average (Baranowski 2017, Li 2021, Catanzaro 2023, Zhao 2024, Zhang 2025). The one that was found for another sheet, from MoS₂ into BN, is converted from two measurements for holes that disagree (Xing 2020, Huberich 2026), and the calculation is 1.3 eV under their mean. The barrier for holes failed its check, mostly through doubtful measurements that it missed by up to 2.8 eV, as from WSe₂ into SnS₂ (Zribi 2019). It was 0.4 to 0.5 eV too small into BN from three dichalcogenides (Ulstrup 2019, Sushko 2020, Magorrian 2022), and 0.4 too large from MoSe₂ into PbI₂ (Xiao 2020). From WS₂ into GaS it is 0.97 eV, against 0.58 for stoichiometric GaS and 0.92 for a sulphur-poor film (Lu 2021). The least change below is a guess from those misses. No binding energy was checked.", "properties": {"barrier for electrons": {"bar": "unchecked", "least_change_taken_as_resolved": "0.6 eV"}}, "failed": {"barrier for holes": "an error in a change of 1.12 eV, against a bar of 0.35 and 1.07 for predicting no change, mostly through three doubtful measurements among nine"}}, "first": {"name": "ZrNCl", "formula": "ZrNCl", "structure_type": "like β-ZrNCl", "edges_against_the_facing_vacuum_eV": {"r2SCAN": {"valence": -6.923, "conduction": -4.716}, "HSE06": {"valence": -7.365, "conduction": -4.481}, "HSE06_with_spin_orbit_shift": {"valence": -7.365, "conduction": -4.483}}, "edges_in_this_cell's_zone": ["Γ", "K"], "gap_eV": 2.881, "least_direct_gap_eV": 3.187, "vacuum_rise_from_far_to_facing_side_eV": -0.0, "before_relaxing": {"symbols": ["Cl", "Zr", "N", "N", "Zr", "Cl"], "cell": [[3.62, 0.0, 0.0], [-1.81, 3.135012, 0.0], [0.0, 0.0, 20.143708]], "positions": [[1.81, 1.045004, 7.0], [0.0, 0.0, 8.771854], [-0.0, 2.090008, 9.221854], [0.0, 0.0, 10.921854], [-0.0, 2.090008, 11.371854], [1.81, 1.045004, 13.143708]]}, "relaxed": {"symbols": ["Cl", "Zr", "N", "N", "Zr", "Cl"], "cell": [[3.605669, 0.0, 0.0], [-1.802835, 3.122601, 0.0], [0.0, 0.0, 20.232315]], "positions": [[1.802835, 1.040867, 7.0], [0.0, -0.0, 8.803427], [0.0, 2.081734, 9.259078], [0.0, -0.0, 10.973237], [0.0, 2.081734, 11.428889], [1.802835, 1.040867, 13.232315]]}}, "second": {"name": "MgAl2S4", "formula": "MgAl2S4", "structure_type": "octahedra between two planes of tetrahedra", "edges_against_the_facing_vacuum_eV": {"r2SCAN": {"valence": -5.553, "conduction": -3.004}, "HSE06": {"valence": -5.929, "conduction": -2.881}, "HSE06_with_spin_orbit_shift": {"valence": -5.899, "conduction": -2.881}}, "edges_in_this_cell's_zone": ["Γ", "M"], "gap_eV": 3.018, "least_direct_gap_eV": 3.237, "vacuum_rise_from_far_to_facing_side_eV": -0.0, "before_relaxing": {"symbols": ["Mg", "S", "Al", "S", "Al", "S", "S"], "cell": [[3.715232, 0.0, 0.0], [-1.857616, 3.217485, 0.0], [0.0, 0.0, 23.038373]], "positions": [[0.0, 0.0, 11.519186], [-0.0, 2.14499, 10.138035], [-0.0, 2.14499, 7.967679], [1.857616, 1.072495, 12.900337], [1.857616, 1.072495, 15.070693], [0.0, 0.0, 7.0], [0.0, 0.0, 16.038372]]}, "relaxed": {"symbols": ["Mg", "S", "Al", "S", "Al", "S", "S"], "cell": [[3.6778, 0.0, 0.0], [-1.8389, 3.185068, 0.0], [0.0, 0.0, 22.991426]], "positions": [[0.0, 0.0, 11.495713], [-0.0, 2.123379, 10.111002], [-0.0, 2.123379, 7.956874], [1.8389, 1.061689, 12.880424], [1.8389, 1.061689, 15.034552], [0.0, 0.0, 7.0], [0.0, 0.0, 15.991426]]}}, "alignment": "type II, with electrons in ZrNCl and holes in MgAl₂S₄, 1.39 eV apart", "barriers_from_first_into_second_eV": {"electron": 1.624, "hole": -1.487}, "stack": {"principal_strains": [[0.0101, 0.0101], [-0.0098, -0.0098]], "spacing_A": 3.436, "rigid_binding_meV_per_A2": 12.5, "rise_of_second_sheet_by_the_dipole_eV": 0.021, "before_relaxing": {"symbols": ["Cl", "Zr", "N", "N", "Zr", "Cl", "Cl", "Zr", "N", "N", "Zr", "Cl", "Cl", "Zr", "N", "N", "Zr", "Cl", "Cl", "Zr", "N", "N", "Zr", "Cl", "Cl", "Zr", "N", "N", "Zr", "Cl", "Cl", "Zr", "N", "N", "Zr", "Cl", "Cl", "Zr", "N", "N", "Zr", "Cl", "Mg", "S", "Al", "S", "Al", "S", "S", "Mg", "S", "Al", "S", "Al", "S", "S", "Mg", "S", "Al", "S", "Al", "S", "S", "Mg", "S", "Al", "S", "Al", "S", "S", "Mg", "S", "Al", "S", "Al", "S", "S", "Mg", "S", "Al", "S", "Al", "S", "S", "Mg", "S", "Al", "S", "Al", "S", "S"], "cell": [[9.635597, 0.0, 0.0], [4.817798, 8.344671, 0.0], [0.0, 0.0, 32.562741]], "positions": [[7.570825, 5.165748, 7.0], [8.259083, 7.152575, 8.803427], [9.635596, 5.563114, 9.259078], [8.259083, 7.152575, 10.973237], [9.635596, 5.563114, 11.428889], [7.570825, 5.165748, 13.232315], [11.01211, 3.973652, 7.0], [11.700367, 5.960479, 8.803427], [3.441284, 4.371018, 9.259078], [11.700367, 5.960479, 10.973237], [3.441284, 4.371018, 11.428889], [11.01211, 3.973652, 13.232315], [4.817798, 2.781556, 7.0], [5.506055, 4.768383, 8.803427], [6.882569, 3.178922, 9.259078], [5.506055, 4.768383, 10.973237], [6.882569, 3.178922, 11.428889], [4.817798, 2.781556, 13.232315], [8.259082, 1.589461, 7.0], [8.94734, 3.576287, 8.803427], [10.323853, 1.986826, 9.259078], [8.94734, 3.576287, 10.973237], [10.323853, 1.986826, 11.428889], [8.259082, 1.589461, 13.232315], [2.06477, 0.397365, 7.0], [2.753028, 2.384192, 8.803427], [4.129541, 0.79473, 9.259078], [2.753028, 2.384192, 10.973237], [4.129541, 0.79473, 11.428889], [2.06477, 0.397365, 13.232315], [10.323853, 7.54994, 7.0], [6.194312, 1.192096, 8.803427], [12.388624, 7.947305, 9.259078], [6.194312, 1.192096, 10.973237], [12.388624, 7.947305, 11.428889], [10.323853, 7.54994, 13.232315], [4.129541, 6.357844, 7.0], [0.0, 0.0, 8.803427], [6.194312, 6.755209, 9.259078], [0.0, 0.0, 10.973237], [6.194312, 6.755209, 11.428889], [4.129541, 6.357844, 13.232315], [11.322111, 7.322575, 21.067028], [12.010368, 5.335748, 22.451739], [12.010368, 5.335748, 24.605867], [9.945597, 5.733114, 19.682317], [9.945597, 5.733114, 17.528189], [11.322111, 7.322575, 25.562741], [11.322111, 7.322575, 16.571315], [7.880826, 6.130479, 21.067028], [8.569083, 4.143652, 22.451739], [8.569083, 4.143652, 24.605867], [6.504312, 4.541018, 19.682317], [6.504312, 4.541018, 17.528189], [7.880826, 6.130479, 25.562741], [7.880826, 6.130479, 16.571315], [10.633854, 3.746287, 21.067028], [1.686514, 1.759461, 22.451739], [1.686514, 1.759461, 24.605867], [9.25734, 2.156827, 19.682317], [9.25734, 2.156827, 17.528189], [10.633854, 3.746287, 25.562741], [10.633854, 3.746287, 16.571315], [4.439541, 4.938383, 21.067028], [5.127798, 2.951557, 22.451739], [5.127798, 2.951557, 24.605867], [3.063028, 3.348922, 19.682317], [3.063028, 3.348922, 17.528189], [4.439541, 4.938383, 25.562741], [4.439541, 4.938383, 16.571315], [7.192569, 2.554192, 21.067028], [7.880826, 0.567365, 22.451739], [7.880826, 0.567365, 24.605867], [5.816055, 0.964731, 19.682317], [5.816055, 0.964731, 17.528189], [7.192569, 2.554192, 25.562741], [7.192569, 2.554192, 16.571315], [3.751285, 1.362096, 21.067028], [9.25734, 7.71994, 22.451739], [9.25734, 7.71994, 24.605867], [7.192569, 8.117306, 19.682317], [7.192569, 8.117306, 17.528189], [3.751285, 1.362096, 25.562741], [3.751285, 1.362096, 16.571315], [0.31, 0.17, 21.067028], [5.816055, 6.527844, 22.451739], [5.816055, 6.527844, 24.605867], [13.386881, 6.92521, 19.682317], [13.386881, 6.92521, 17.528189], [0.31, 0.17, 25.562741], [0.31, 0.17, 16.571315]]}, "relaxed": {"symbols": ["Cl", "Zr", "N", "N", "Zr", "Cl", "Cl", "Zr", "N", "N", "Zr", "Cl", "Cl", "Zr", "N", "N", "Zr", "Cl", "Cl", "Zr", "N", "N", "Zr", "Cl", "Cl", "Zr", "N", "N", "Zr", "Cl", "Cl", "Zr", "N", "N", "Zr", "Cl", "Cl", "Zr", "N", "N", "Zr", "Cl", "Mg", "S", "Al", "S", "Al", "S", "S", "Mg", "S", "Al", "S", "Al", "S", "S", "Mg", "S", "Al", "S", "Al", "S", "S", "Mg", "S", "Al", "S", "Al", "S", "S", "Mg", "S", "Al", "S", "Al", "S", "S", "Mg", "S", "Al", "S", "Al", "S", "S", "Mg", "S", "Al", "S", "Al", "S", "S"], "cell": [[9.635597, 0.0, 0.0], [4.817798, 8.344671, 0.0], [0.0, 0.0, 32.63947]], "positions": [[7.569573, 5.164519, 7.0], [8.259246, 7.154028, 8.790914], [9.635764, 5.563449, 9.235208], [8.258639, 7.1528, 10.94331], [9.635634, 5.563382, 11.38574], [7.567867, 5.1556, 13.17489], [11.014332, 3.973494, 7.000072], [11.701474, 5.960502, 8.790762], [3.441913, 4.371245, 9.236648], [11.700848, 5.961625, 10.942625], [3.441549, 4.370608, 11.388387], [11.018892, 3.977622, 13.163399], [4.817878, 2.781777, 7.000353], [5.506862, 4.768095, 8.790935], [6.881857, 3.178733, 9.236835], [5.505617, 4.768558, 10.944263], [6.881525, 3.179694, 11.390238], [4.820763, 2.784829, 13.186972], [8.259753, 1.589636, 7.001072], [8.946332, 3.576312, 8.790734], [10.324321, 1.987963, 9.236307], [8.946486, 3.576172, 10.942814], [10.32398, 1.987439, 11.38705], [8.264594, 1.58766, 13.180718], [2.064417, 0.397382, 7.000966], [2.753901, 2.385042, 8.790948], [4.129587, 0.795311, 9.236967], [2.75487, 2.383839, 10.944251], [4.130058, 0.795101, 11.390878], [2.067125, 0.395538, 13.183242], [10.323443, 7.552231, 7.000088], [6.193492, 1.192275, 8.791467], [12.388599, 7.947847, 9.236484], [6.193841, 1.192736, 10.945446], [12.388877, 7.947425, 11.388329], [10.314501, 7.552333, 13.175404], [4.129672, 6.358635, 7.00101], [0.000277, 0.000215, 8.790921], [6.194964, 6.755132, 9.236352], [0.001013, 0.000182, 10.94252], [6.194749, 6.755308, 11.388209], [4.12596, 6.364712, 13.181381], [11.321475, 7.319433, 21.145053], [12.013378, 5.334291, 22.517334], [12.009573, 5.334951, 24.668317], [9.946836, 5.737472, 19.737431], [9.945211, 5.735854, 17.588013], [11.32163, 7.321926, 25.638899], [11.326114, 7.321084, 16.616981], [7.880937, 6.130617, 21.122457], [8.572517, 4.140471, 22.512096], [8.570151, 4.143476, 24.663899], [6.506914, 4.541469, 19.734192], [6.502839, 4.541758, 17.584559], [7.881164, 6.129908, 25.638252], [7.881633, 6.135423, 16.618214], [10.644463, 3.752192, 21.105966], [1.68441, 1.758373, 22.509774], [1.687005, 1.759914, 24.660628], [9.253898, 2.156851, 19.732541], [9.252833, 2.154586, 17.583137], [10.634401, 3.745534, 25.638892], [10.631633, 3.745462, 16.62784], [4.447178, 4.940825, 21.131135], [5.123695, 2.949229, 22.515144], [5.128226, 2.951846, 24.666442], [3.073163, 3.347469, 19.7359], [3.066327, 3.346411, 17.586727], [4.439292, 4.939233, 25.63885], [4.439418, 4.93504, 16.610718], [7.179993, 2.553465, 21.127657], [7.880828, 0.568893, 22.51598], [7.881523, 0.567546, 24.667578], [5.817897, 0.961282, 19.732558], [5.815796, 0.966236, 17.582485], [7.192541, 2.554768, 25.639016], [7.189146, 2.558608, 16.607968], [3.751575, 1.346445, 21.108496], [9.255564, 7.721042, 22.517877], [9.256552, 7.720811, 24.669177], [7.18967, 8.116148, 19.731076], [7.191974, 8.1201, 17.581953], [3.751641, 1.362909, 25.63929], [3.75144, 1.360341, 16.606684], [0.293236, 0.169643, 21.105205], [5.816716, 6.53226, 22.515387], [5.815953, 6.528632, 24.666822], [13.382913, 6.918678, 19.735249], [13.389227, 6.924186, 17.585012], [0.310896, 0.17112, 25.63947], [0.309534, 0.169631, 16.607984]]}}, "run_times": ["r²SCAN+rVV10 relaxation of a free sheet in VASP, on 9×9 k-points, 2 runs (6 to 7 atoms): 466 to 599 s each on 16 vCPUs (AMD EPYC).", "r²SCAN and HSE06 bands of a free sheet in VASP, on 18×18 k-points (6 atoms): 616 s on 16 vCPUs (AMD EPYC).", "r²SCAN bands of a free sheet with spin–orbit coupling in VASP, on 36×36 k-points (6 atoms): 454 s on 16 vCPUs (AMD EPYC).", "r²SCAN and HSE06 bands of a free sheet in VASP, on 12×12 k-points (7 atoms): 626 s on 16 vCPUs (AMD EPYC).", "r²SCAN bands of a free sheet with spin–orbit coupling in VASP, on 24×24 k-points (7 atoms): 370 s on 16 vCPUs (AMD EPYC).", "r²SCAN+rVV10 search for the stack's spacing in VASP, on 3×3 k-points (91 atoms): 1,387 s on 60 vCPUs (AMD EPYC).", "r²SCAN+rVV10 relaxation of the stack in VASP, on 3×3 k-points (91 atoms): 2,686 s on 60 vCPUs (AMD EPYC).", "r²SCAN+rVV10 energy and dipole of the stack in VASP, on 3×3 k-points (91 atoms): 954 s on 60 vCPUs (AMD EPYC).", "r²SCAN+rVV10 energy and dipole of the stack's lower sheet in VASP, on 3×3 k-points (42 atoms): 456 s on 60 vCPUs (AMD EPYC).", "r²SCAN+rVV10 energy and dipole of the stack's upper sheet in VASP, on 3×3 k-points (49 atoms): 384 s on 60 vCPUs (AMD EPYC)."]}